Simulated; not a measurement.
{"material": "amorphous Hf₀.₆Sc₀.₄O₁.₈ on monolayer WSe₂", "family": "amorphous insulators on monolayer channels", "design": {"channel": "WSe2", "host": "Hf", "guest": "Sc", "share": 0.4, "nitrogen": 0}, "what": "one cell of amorphous Hf₀.₆Sc₀.₄O₁.₈", "formula": "Hf21Sc14O63", "method": "Quenched from the melt with the learned potential PET-MAD, which also gave the vibrations, and relaxed with its cell in r²SCAN (our DFT code). The gap with vibrations is from one snapshot, so its difference from the gap at rest is noisy. A gap is at Γ. It passes over one filled level for every 20 anions, and up to as many empty ones that are spread over fewer than ten atoms. The optical permittivity is from r²SCAN in VASP.", "check_against_measurements": {"summary": "This method failed its check, against 20 barriers for holes by photoemission on MoS₂ and WS₂ of one or more layers. A change of insulator was 1.31 eV off (root mean square), where 0.5 was allowed and predicting no change gives 1.28. The values were 1.0 eV off, and the worst, one each of TiO₂ and ZnO, 2.5 eV. Three changes of channel on silica were 0.95 eV off, against 0.57. Six conduction edges by internal photoemission were from 0.4 eV too low to 1.4 eV too high. These figures are from before hydrogen was tethered to the anions in the melt. The channel's gap, which the barrier for electrons subtracts, is unchecked, as are the density, the permittivity and the bonds.", "properties": {}}, "caveats": ["By our own rule, a cell is partly crystallised if its cations' strongest Bragg peak is over half a perfect crystal's. Glassy ones have 0.15 to 0.4 of it, and some lie between.", "The hybrid's gaps of these glasses can miss those of real films by about 2 eV either way. Silica's is 9.9 eV against a measured 8.9 (Afanas'ev and Stesmans, 2000)."], "quench_ps": 13.8, "partly_crystallised": false, "density_g_cm3": 6.72, "optical_permittivity_zz": 3.968, "gap_ev": {"r2scan": 4.154, "hse06": 5.29, "dielectric_dependent_pbe0": 6.071, "dielectric_dependent_pbe0_with_vibrations": 5.934}, "cations": {"Hf": {"anions_around": 6.0, "median_bond_angstrom": 2.08}, "Sc": {"anions_around": 5.857, "median_bond_angstrom": 2.107}}, "largest_force_left_ev_angstrom": 0.051, "structure_from_learned_potential": {"lattice_angstrom": [[11.066, 0.0, 0.0], [0.0, 11.066, 0.0], [0.0, 0.0, 11.066]], "sites_fractional": [["O", 0.1188, 0.6738, 0.8584], ["O", 0.0705, 0.9866, 0.1125], ["O", 0.2339, 0.7872, 0.0363], ["O", 0.4917, 0.9497, 0.6868], ["Hf", 0.3851, 0.3743, 0.3475], ["Sc", 0.5991, 0.3314, 0.7978], ["O", 0.796, 0.8309, 0.1787], ["Hf", 0.411, 0.0407, 0.3083], ["Hf", 0.7917, 0.4119, 0.2035], ["O", 0.4128, 0.9542, 0.932], ["O", 0.97, 0.2089, 0.8405], ["Hf", 0.9566, 0.3943, 0.7487], ["O", 0.0261, 0.1776, 0.3744], ["O", 0.9634, 0.4992, 0.299], ["O", 0.9627, 0.9488, 0.8859], ["Hf", 0.088, 0.0727, 0.7678], ["O", 0.1895, 0.1931, 0.6688], ["O", 0.7149, 0.6895, 0.768], ["Hf", 0.2731, 0.6468, 0.149], ["Sc", 0.7608, 0.6959, 0.5868], ["O", 0.209, 0.679, 0.3043], ["O", 0.4452, 0.7207, 0.8455], ["Sc", 0.7394, 0.5882, 0.9303], ["O", 0.369, 0.4878, 0.1916], ["Sc", 0.8135, 0.1559, 0.6998], ["Hf", 0.7348, 0.0011, 0.2131], ["Sc", 0.578, 0.0443, 0.8494], ["O", 0.1563, 0.1151, 0.9384], ["Hf", 0.0843, 0.3865, 0.2032], ["O", 0.979, 0.5609, 0.6762], ["O", 0.5828, 0.706, 0.5598], ["O", 0.7556, 0.1559, 0.5298], ["O", 0.2931, 0.0052, 0.1777], ["Hf", 0.8655, 0.674, 0.2543], ["Hf", 0.9362, 0.8775, 0.0554], ["Sc", 0.9303, 0.9228, 0.4943], ["Sc", 0.5433, 0.5726, 0.1951], ["O", 0.1452, 0.4225, 0.7742], ["Hf", 0.3619, 0.8595, 0.7689], ["O", 0.852, 0.0467, 0.083], ["O", 0.789, 0.3309, 0.7367], ["Sc", 0.4873, 0.855, 0.5247], ["Sc", 0.5181, 0.786, 0.0017], ["Hf", 0.2423, 0.9623, 0.0093], ["Hf", 0.7999, 0.8571, 0.8154], ["O", 0.3667, 0.8736, 0.3851], ["O", 0.4379, 0.7195, 0.1582], ["O", 0.4217, 0.2972, 0.8175], ["O", 0.7522, 0.0282, 0.7984], ["O", 0.6216, 0.398, 0.1411], ["O", 0.4976, 0.5162, 0.3778], ["O", 0.0946, 0.9155, 0.4097], ["O", 0.193, 0.3703, 0.3447], ["O", 0.557, 0.0308, 0.1808], ["O", 0.1376, 0.5142, 0.0867], ["Sc", 0.1349, 0.0628, 0.2748], ["Hf", 0.1618, 0.5977, 0.708], ["O", 0.9119, 0.4886, 0.8957], ["O", 0.9729, 0.0568, 0.6258], ["Sc", 0.5265, 0.5938, 0.728], ["O", 0.338, 0.5367, 0.7026], ["O", 0.5981, 0.1925, 0.9594], ["O", 0.7781, 0.359, 0.3767], ["O", 0.0166, 0.3579, 0.5569], ["O", 0.424, 0.2283, 0.2351], ["O", 0.2663, 0.1211, 0.3952], ["O", 0.2024, 0.9331, 0.8037], ["O", 0.0074, 0.7278, 0.1388], ["O", 0.794, 0.531, 0.5339], ["O", 0.6002, 0.4981, 0.8644], ["O", 0.7296, 0.191, 0.2253], ["O", 0.8915, 0.7306, 0.4263], ["O", 0.5401, 0.2935, 0.4335], ["O", 0.653, 0.8849, 0.9309], ["O", 0.8495, 0.5549, 0.1001], ["O", 0.1286, 0.6491, 0.5334], ["Hf", 0.3044, 0.3542, 0.7099], ["Hf", 0.2138, 0.7852, 0.4432], ["O", 0.8342, 0.0038, 0.3606], ["O", 0.3201, 0.7894, 0.6043], ["O", 0.3153, 0.3391, 0.5264], ["O", 0.7135, 0.5731, 0.2902], ["Hf", 0.1523, 0.2482, 0.4921], ["O", 0.6038, 0.1695, 0.7111], ["Hf", 0.9992, 0.1579, 0.027], ["Hf", 0.0112, 0.6094, 0.9867], ["Sc", 0.9727, 0.5331, 0.493], ["Hf", 0.5739, 0.2218, 0.1309], ["O", 0.8393, 0.8518, 0.6356], ["O", 0.8768, 0.7387, 0.9409], ["O", 0.1234, 0.2143, 0.1526], ["O", 0.5705, 0.4387, 0.6355], ["Hf", 0.6405, 0.4509, 0.4691], ["O", 0.9267, 0.3134, 0.12], ["O", 0.6281, 0.6542, 0.0511], ["Sc", 0.5794, 0.1541, 0.5387], ["Sc", 0.8456, 0.1933, 0.3862], ["O", 0.5469, 0.0094, 0.4353]]}, "structure_after_r2scan": {"lattice_angstrom": [[10.751, -0.148, 0.432], [-0.148, 11.07, 0.46], [0.432, 0.46, 11.22]], "sites_fractional": [["O", 0.1221, 0.6839, 0.8413], ["O", 0.0633, 0.9852, 0.1137], ["O", 0.2638, 0.7916, 0.0232], ["O", 0.4753, 0.956, 0.6369], ["Hf", 0.3751, 0.3573, 0.3527], ["Sc", 0.5904, 0.3289, 0.797], ["O", 0.7832, 0.8252, 0.1936], ["Hf", 0.4087, 0.0387, 0.3022], ["Hf", 0.7868, 0.4145, 0.2093], ["O", 0.4246, 0.9652, 0.9141], ["O", 0.9771, 0.2229, 0.8628], ["Hf", 0.9566, 0.4025, 0.7615], ["O", 0.0168, 0.1594, 0.3964], ["O", 0.9642, 0.4925, 0.2976], ["O", 0.9588, 0.9574, 0.8827], ["Hf", 0.0923, 0.088, 0.7889], ["O", 0.2102, 0.1975, 0.6814], ["O", 0.7237, 0.6935, 0.7711], ["Hf", 0.267, 0.655, 0.1532], ["Sc", 0.7936, 0.6817, 0.5939], ["O", 0.1862, 0.7111, 0.2921], ["O", 0.4538, 0.7366, 0.8313], ["Sc", 0.7369, 0.5822, 0.9291], ["O", 0.3541, 0.4904, 0.2028], ["Sc", 0.8183, 0.1761, 0.6777], ["Hf", 0.7176, 0.9915, 0.2323], ["Sc", 0.5968, 0.052, 0.8621], ["O", 0.1654, 0.1256, 0.9473], ["Hf", 0.0921, 0.3871, 0.2059], ["O", 0.9636, 0.5693, 0.6675], ["O", 0.6004, 0.7064, 0.5659], ["O", 0.7679, 0.1185, 0.5239], ["O", 0.2909, 0.0041, 0.1811], ["Hf", 0.8709, 0.6678, 0.2594], ["Hf", 0.9209, 0.8831, 0.0538], ["Sc", 0.9321, 0.981, 0.5061], ["Sc", 0.5369, 0.5722, 0.1985], ["O", 0.1493, 0.4286, 0.7544], ["Hf", 0.3527, 0.8647, 0.7584], ["O", 0.8419, 0.0499, 0.0869], ["O", 0.7869, 0.3326, 0.7445], ["Sc", 0.4988, 0.8416, 0.5063], ["Sc", 0.509, 0.7878, 0.9938], ["Hf", 0.2523, 0.9724, 0.0105], ["Hf", 0.8111, 0.8576, 0.8068], ["O", 0.3656, 0.8662, 0.3909], ["O", 0.4389, 0.7236, 0.1685], ["O", 0.4073, 0.292, 0.8283], ["O", 0.7626, 0.0268, 0.7682], ["O", 0.6244, 0.4025, 0.1358], ["O", 0.4878, 0.4986, 0.3795], ["O", 0.0874, 0.9203, 0.4203], ["O", 0.1773, 0.3547, 0.352], ["O", 0.5504, 0.0344, 0.1617], ["O", 0.1407, 0.5262, 0.0836], ["Sc", 0.1298, 0.0626, 0.2809], ["Hf", 0.1727, 0.6093, 0.6936], ["O", 0.9146, 0.4933, 0.9043], ["O", 0.0002, 0.093, 0.6308], ["Sc", 0.5315, 0.6018, 0.7306], ["O", 0.3479, 0.5532, 0.7075], ["O", 0.614, 0.2014, 0.9497], ["O", 0.7661, 0.347, 0.3835], ["O", 0.0017, 0.3448, 0.5752], ["O", 0.4299, 0.2272, 0.2346], ["O", 0.2663, 0.1185, 0.398], ["O", 0.2065, 0.9485, 0.8215], ["O", 0.0087, 0.7358, 0.1258], ["O", 0.7787, 0.5144, 0.5405], ["O", 0.6031, 0.4927, 0.8569], ["O", 0.7178, 0.1876, 0.2278], ["O", 0.9085, 0.6944, 0.4243], ["O", 0.5283, 0.2687, 0.4541], ["O", 0.6636, 0.8881, 0.9339], ["O", 0.8507, 0.5604, 0.1048], ["O", 0.1454, 0.6165, 0.5157], ["Hf", 0.3254, 0.3666, 0.6998], ["Hf", 0.1984, 0.7832, 0.4421], ["O", 0.8459, 0.002, 0.3464], ["O", 0.2819, 0.7816, 0.6202], ["O", 0.2984, 0.3464, 0.523], ["O", 0.7073, 0.5653, 0.2968], ["Hf", 0.1375, 0.2334, 0.5158], ["O", 0.6039, 0.1713, 0.7043], ["Hf", 0.0011, 0.1643, 0.0418], ["Hf", 0.0131, 0.6194, 0.9828], ["Sc", 0.9747, 0.5186, 0.4887], ["Hf", 0.5813, 0.2245, 0.1211], ["O", 0.8711, 0.8494, 0.6283], ["O", 0.8752, 0.7427, 0.9414], ["O", 0.1274, 0.2149, 0.1601], ["O", 0.5335, 0.4287, 0.6399], ["Hf", 0.6283, 0.439, 0.4746], ["O", 0.9283, 0.3105, 0.1443], ["O", 0.6124, 0.6479, 0.0379], ["Sc", 0.5756, 0.118, 0.5465], ["Sc", 0.8391, 0.1873, 0.3646], ["O", 0.5749, 0.9907, 0.3967]]}, "run_times": ["r²SCAN and HSE06 on the channel in our DFT code, 2 runs (3 to 12 atoms): 24 to 45 s each on 16 vCPUs (AMD EPYC, Intel Xeon).", "melt, quench and vibrations of the glass with PET-MAD, 6 runs (98 atoms): 1,134 to 1,281 s each on 4 vCPUs (Intel Xeon).", "r²SCAN relaxation of the glass in our DFT code, 6 runs (98 atoms): 154 to 332 s each on 16 vCPUs (AMD EPYC, Intel Xeon).", "levels of the glass in our DFT code, once with HSE06 and twice with dielectric-dependent PBE0, 6 runs (98 atoms): 350 to 711 s each on 16 vCPUs (AMD EPYC, Intel Xeon).", "melt and quench of the film with PET-MAD, 16 runs (138 atoms): 1,735 to 2,803 s each on 4 vCPUs (AMD EPYC).", "relaxation of the sheet on the film with PET-MAD and D3, 16 runs (174 atoms): 469 to 743 s each on 4 vCPUs (AMD EPYC).", "r²SCAN+rVV10 relaxation of the stack in our DFT code, 16 runs (174 atoms): 105 to 289 s each on 16 vCPUs (AMD EPYC, Intel Xeon)."]}